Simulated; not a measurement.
{"formula": "C8H14NO7V", "space_group": "P-1", "property": "relaxed structure and formation energy", "method": {"name": "r²SCAN+rVV10", "program": "dft", "known_error": "On molecular and organic crystals with hydrogen in our tests, none with a Hubbard U, it put 14 formation energies 0.1 eV per atom below their measured enthalpies, and made volumes 5% too small, on average. Its competing phases and elements may have used any of our builds. Put on one zero, their energies agreed within 0.13 meV per atom in nine of ten, but about one magnetic run in fifty ended in another state."}, "notes": ["DFT took every step of the relaxation. No distortion of lower symmetry was looked for, except any that an order of spins or orbitals brings, so the crystal may be unstable against one.", "The hull is built from a list of measured and predicted phases of these elements, in the same method. Most of those were relaxed by a learned potential and then loosely by DFT, which in a few left the potential's cell as it was.", "In our tests the cohesive energies of 22 transition metals missed by 0.4 eV per atom on average, and a compound carries its elements' errors in proportion.", "The formation energy leaves out zero-point energy, which matters with so much hydrogen.", "The cohesive energy is relative to free atoms, and not to free molecules.", "An organic compound can lie far above the hull and still keep, since its bonds change only over high barriers.", "The groups are judged by their atoms' distances, and leave out bonds to metals.", "A label such as H1 counts that element's sites, in the structure's order.", "The formation energy is relative to N₂ molecules, H₂ molecules, bcc V, graphite and O₂ molecules.", "Our list of phases has no other structure of this formula, so none was compared.", "In a crystal of molecules, the gap in r²SCAN+rVV10 was typically 35 to 45% narrower than by G₀W₀ in our tests."], "structure": {"cell": {"a": 7.443, "b": 9.104, "c": 9.796, "alpha": 65.41, "beta": 86.38, "gamma": 67.34}, "sites": [["N", "2i", 0.1354, 0.2448, 0.338], ["H", "2i", -0.0106, 0.7768, 0.4584], ["H", "2i", 0.0471, 0.6631, 0.8608], ["H", "2i", 0.0434, 0.4882, 0.1489], ["H", "2i", 0.072, 0.5601, 0.6055], ["H", "2i", 0.0689, 0.0411, 0.3354], ["H", "2i", 0.1566, 0.7142, 0.616], ["H", "2i", 0.1542, 0.8214, 0.0625], ["H", "2i", 0.2044, 0.3054, 0.1146], ["H", "2i", 0.2584, 0.4059, 0.3661], ["H", "2i", 0.2315, -0.0207, 0.4954], ["H", "2i", 0.3481, 0.1844, 0.506], ["H", "2i", 0.3182, 0.0144, 0.3149], ["H", "2i", 0.4243, 0.233, 0.321], ["H", "2i", 0.4654, 0.5572, 0.1387], ["V", "2i", 0.282, 0.175, 0.8441], ["C", "2i", 0.0337, 0.6976, 0.5791], ["C", "2i", 0.0797, 0.3519, 0.1718], ["C", "2i", 0.1928, 0.0555, 0.3736], ["C", "2i", 0.3046, 0.2688, 0.3862], ["C", "2i", 0.2901, 0.8385, 0.0255], ["C", "2i", 0.3105, 0.8501, 0.8653], ["C", "2i", 0.4448, 0.6851, 0.29], ["C", "2i", 0.4644, 0.6795, 0.1345], ["O", "2i", 0.056, 0.2912, 0.7837], ["O", "2i", 0.2927, 0.9923, 0.0238], ["O", "2i", 0.3081, 0.7365, 0.8309], ["O", "2i", 0.3285, 0.644, 0.3731], ["O", "2i", 0.3325, 0.9926, 0.7719], ["O", "2i", 0.3606, 0.3019, 0.9098], ["O", "2i", 0.4375, 0.2487, 0.6864]], "relaxed_in": "r²SCAN+rVV10", "before_relaxation": {"source": "a measured one from the Crystallography Open Database", "space_group": "P-1", "cell": {"a": 7.527, "b": 9.224, "c": 9.938, "alpha": 68.55, "beta": 86.61, "gamma": 66.38}, "sites": [["N", "2i", 0.1303, 0.2539, 0.3425], ["H", "2i", 0.0119, 0.7413, 0.4761], ["H", "2i", 0.0258, 0.6895, 0.845], ["H", "2i", 0.0332, 0.4604, 0.1512], ["H", "2i", 0.0944, 0.5612, 0.6094], ["H", "2i", 0.1058, 0.0356, 0.3586], ["H", "2i", 0.1483, 0.7123, 0.6094], ["H", "2i", 0.1683, 0.8363, 0.0493], ["H", "2i", 0.1931, 0.2931, 0.1325], ["H", "2i", 0.2324, 0.4239, 0.3536], ["H", "2i", 0.2371, 0.0103, 0.4931], ["H", "2i", 0.3216, 0.2438, 0.4864], ["H", "2i", 0.3232, 0.024, 0.34], ["H", "2i", 0.3978, 0.2626, 0.3296], ["H", "2i", 0.466, 0.5796, 0.1247], ["V", "2i", 0.2896, 0.1653, 0.8533], ["C", "2i", 0.0464, 0.6849, 0.5815], ["C", "2i", 0.0782, 0.3366, 0.1814], ["C", "2i", 0.2056, 0.0646, 0.3874], ["C", "2i", 0.2837, 0.3, 0.3814], ["C", "2i", 0.2949, 0.8428, 0.0192], ["C", "2i", 0.3188, 0.8486, 0.8628], ["C", "2i", 0.4439, 0.6988, 0.2752], ["C", "2i", 0.465, 0.6891, 0.1227], ["O", "2i", 0.0646, 0.2783, 0.7988], ["O", "2i", 0.301, 0.9925, 0.0243], ["O", "2i", 0.3199, 0.7354, 0.827], ["O", "2i", 0.3297, 0.6599, 0.3545], ["O", "2i", 0.3398, 0.9857, 0.7756], ["O", "2i", 0.3579, 0.2978, 0.9182], ["O", "2i", 0.4403, 0.2362, 0.6983]]}}, "values": {"formation_energy_eV_per_atom": -0.665, "energy_above_hull_meV_per_atom": 175, "cohesive_energy_eV_per_atom": 4.67, "band_gap_eV": 2.31, "gap_is_direct": true, "least_direct_gap_eV": 2.31, "density_g_per_cm3": 1.72, "volume_Å3_per_atom": 8.92, "magnetic_order": "none", "covalent_groups_of_non_metals_per_formula_unit": {"C4H12N": 1, "C4H2O6": 1}, "dimensions_of_bonding": 0, "is_polar": false, "nearest_neighbours_Å": {"H–C": 1.09, "C–O": 1.21, "N–C": 1.49, "V–O": 1.59}, "neighbours": {"N": "4 C (3 at 1.49 and 1 at 1.50 Å)", "H1, H2, H3, H4, H5, H6, H7, H8, H9, H10, H11, H12, H13 and H14": "1 C at 1.09 to 1.10 Å", "V": "5 O (1 at 1.59 and 4 at 1.81 to 1.96 Å) [VO₅ square pyramid]", "C1, C2, C3 and C4": "3 H at 1.09 Å and 1 N at 1.49 to 1.50 Å", "C5 and C8": "1 H at 1.09 to 1.10 Å, 1 O at 1.40 Å and 2 C at 1.53 to 1.54 Å", "C6 and C7": "2 O at 1.21 to 1.32 Å (124 to 125° apart) and 1 C at 1.53 to 1.54 Å", "O1": "1 V at 1.59 Å", "O2, O5, O6 and O7": "1 C at 1.31 to 1.40 Å and 1 V at 1.81 to 1.96 Å (C–O–V 116 to 120°)", "O3 and O4": "1 C at 1.21 to 1.22 Å"}, "shortest_distances_of_other_pairs_Å": {"V–V": 3.9}, "lowest_mixture_of_other_formulas": [{"formula": "H2O", "space_group": "R-3", "share_of_atoms": 0.387, "formation_energy_eV_per_atom": -1.067, "structure_is_from": "the Materials Project"}, {"formula": "C", "share_of_atoms": 0.253}, {"formula": "NH3·H2O", "space_group": "Pbca", "share_of_atoms": 0.226, "formation_energy_eV_per_atom": -0.675}, {"formula": "V3O5(OH)", "space_group": "P2_1/c", "share_of_atoms": 0.107, "formation_energy_eV_per_atom": -2.485, "structure_is_by_analogy": true}, {"formula": "CH4", "space_group": "I-43m", "share_of_atoms": 0.027, "formation_energy_eV_per_atom": -0.258, "structure_is_from": "the Materials Project"}], "energy_above_that_mixture_meV_per_atom": 175}, "measured": ["Measured at 120 K: a = 7.527 Å, b = 9.224 Å, c = 9.938 Å, α = 68.55°, β = 86.61° and γ = 66.38° (Inorganic Chemistry, 2009; COD 4303066). The relaxed volume is 5.5% smaller. In the measured cell, the relaxed fractional coordinates put every atom but H within 0.26 Å of its measured place, and every H within 0.47 Å. A measured place of H is often rough, above all where it was found with X-rays, which hardly see H and put it too near the atom that it is bonded to."], "notes_on_the_results": {"notes": ["Its volume ends 5% smaller than in the measured structure from which it began. The calculation leaves out thermal and zero-point expansion.", "The strongest bonds, judged by their lengths, form separate V₂H₄C₈O₁₄ and C₄H₁₂N groups, and the shortest contact between those is H–O at 2.22 Å. Between atoms other than H it is C–O at 2.93 Å.", "Started from a learned potential's guess instead, DFT ends with 48 of the 62 atoms over 0.15 Å from the places that are given, by up to 0.65 Å for O, in a cell that is strained by up to 4%. That is 54 meV higher for all 62 atoms together.", "No moments survive from a start with parallel spins.", "The band gap is direct, at the zone-boundary point k = (0.5, 0, 0). The conduction bands are as low at the zone-boundary point k = (0.5, 0.5, 0.5), to within 0.01 eV. Here k is in the reciprocal axes of the conventional cell."]}, "run_times": {"relaxation_and_ground_state": ["The learned potential PET-OMat, first guess at the structure, which DFT may not use (62 atoms): 38 s on 4 vCPUs (AMD EPYC).", "r²SCAN+rVV10 single point, 2 runs (62 atoms, 18 k-points, spin-polarised): 12 to 14 s each on 16 vCPUs (AMD EPYC).", "r²SCAN+rVV10 relaxation, 6 runs (62 atoms): from 10 s (18 k-points, 2 steps) to 42 s (18 k-points, 18 steps) on 16 vCPUs (AMD EPYC), summing to 2.6 min.", "r²SCAN+rVV10 single point with band energies, 2 runs (62 atoms, 3×3×3 k-mesh): 24 s (bands at 47 k-points) and 28 s (bands at 108 k-points) on 16 vCPUs.", "Together these used 65 vCPU-minutes."]}}